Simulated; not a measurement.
{"formula": "ZrMnPt6", "space_group": "P4/mmm", "property": "optical response and colour of a metal", "method": {"name": "r²SCAN", "program": "dft", "known_error": "In our tests on 21 metals, its reflectance near 633 nm missed the measured one by 4 percentage points in the median, but by 19 to 28 in copper, TiN and AuAl₂, and in an earlier test by 38 in VN."}, "notes": ["The spectrum is that of independent particles, without local fields or spin–orbit coupling. The free electrons' damping isn't calculated, but taken as 0.1 eV. The transitions between bands are smeared by 0.1 eV, and their lifetimes, which would smooth peaks and dips, are left out.", "A reflectance is a flat surface's at normal incidence, and the colour is that of its mirror reflection in daylight. They and ε are means over polarisations. The film is free-standing and has that mean ε, and the sunlight is AM1.5G. The sphere is far smaller than the wavelength, and a value for a range is a mean over photon energy.", "These are the figures of the magnetic order that is given, and can change much with that order. The plasma energy and colour can be far off if the moments are false.", "The lowest plasmon is taken as the first energy at which ε₁ rises through zero with an ε₂ under 2, or under 5 if that zero is sharp.", "The remaining notes are on the crystal's structure and ground state.", "r²SCAN can give a metal moments that are too large, or that the real one lacks, and can choose the wrong order."], "structure": {"cell": {"a": 3.977, "c": 7.909}, "sites": [["Zr", "1a", 0, 0, 0], ["Mn", "1b", 0, 0, 0.5], ["Pt", "1c", 0.5, 0.5, 0], ["Pt", "1d", 0.5, 0.5, 0.5], ["Pt", "4i", 0, 0.5, 0.2539]], "relaxed_in": "r²SCAN", "starting_structure": "a calculated one from the Alexandria database"}, "values": {"unscreened_plasma_energy_of_free_electrons_eV": 4.56, "least_unscreened_plasma_energy_over_polarisations_eV": 4.0, "polarisation_of_plasmon_and_onset": "across c", "lowest_plasmon_eV": null, "interband_onset_eV": null, "reflectance_percent": {"450 nm": 62, "550 nm": 61, "633 nm": 58, "650 nm": 58}, "permittivity_at_633_nm": {"ε1": 10, "ε2": 34}, "interband_ε2": {"0.5 eV": 32, "0.75 eV": 32, "1 eV": 28, "1.25 eV": 28, "1.5 eV": 27, "2 eV": 34, "3 eV": 25, "5 eV": 8.2}, "colour_CIELAB": {"L*": 82, "a*": 1, "b*": -1, "C*": 2}, "sunlight_absorbed_by_an_opaque_piece_percent": 41, "daylight_through_a_10_nm_film_percent": 13, "width_of_hyperbolic_range_eV": 0.0, "absorption_of_a_small_sphere_in_water_um2_per_um3": {"400 to 700 nm": 8.5, "700 to 1350 nm": 3.8}, "mean_interband_ε2_from_800_to_2500_nm": 29}, "ground_state": {"method": "r²SCAN", "program": "dft", "energy_above_hull_meV_per_atom": 0, "magnetic_order": "ferromagnetic"}, "notes_on_the_results": {"notes": ["The free electrons' plasma energy is 4.56 eV (4.8 across c and 4.0 along c). The plasmon is given for light polarised across c, where the crystal conducts best. That polarisation's ε₁ first rises through zero at 0.95 eV, but with an ε₂ of 28 that is too damped to count as a plasmon. That polarisation has no plasmon up to 24 eV.", "Up to 8 eV, the mean ε₂ of the transitions between bands has a local peak of 35 at 2.1 eV. For light polarised across c, the ε₂ of the transitions between bands is already over 1 at 0.3 eV, the lowest energy that is looked at, so no onset is given.", "The absorption of a small sphere of it in water has no strong, clear peak between 0.5 and 5 eV, but rises to 63 μm² per μm³ by 5 eV. The sphere's plasmon needs ε₁ near −3.5 and a small ε₂.", "From 0.68 eV to 0.94 eV, ε₁ is negative for one polarisation and positive for another, and that is the widest of several such stretches. But to count as hyperbolic it has to be larger in size than ε₂ in both, and no such range is 0.05 eV wide. Within that stretch it comes nearest at 0.84 eV, where ε is −5.3 + 31i across c and 6.5 + 38i along c."]}, "run_times": {"this_property": ["r²SCAN single point with independent-particle optics (8 atoms, 784 k-points, 79 empty bands, k·p interpolation between the k-points, spin-polarised): 29 min on 16 vCPUs (AMD EPYC)."]}}